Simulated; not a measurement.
{"formula": "K2Ti2Se5", "space_group": "C2/c", "property": "refractive index and optical absorption", "method": {"name": "r²SCAN+rVV10 by independent particles, moved to HSE06's gap, without excitons, local fields, phonons or spin–orbit coupling", "program": "dft", "known_error": "In our tests on 54 crystals with direct gaps over 1.2 eV, it missed the refractive index measured below the gap by 3% on average, while Abbe numbers were about a quarter too high, and absorption near the edge was often only half the measured."}, "notes": ["The onsets share the error of HSE06's gap. In our tests on 150 semiconductors to which it gave 1 to 4 eV, HSE06 missed the measured gap by 0.3 eV on average, and was up to about 1 eV too narrow in ionic ones.", "Coordinates of k are in the reciprocal axes of the conventional cell.", "The remaining notes are on the crystal's structure and ground state.", "The gap in r²SCAN+rVV10 is typically 20 to 30% too narrow, by our tests."], "structure": {"cell": {"a": 10.84, "b": 7.639, "c": 12.282, "beta": 108.1}, "sites": [["K", "8f", 0.2202, 0.1595, 0.3136], ["Ti", "8f", 0.097, 0.3461, 0.9419], ["Se", "4e", 0, 0.799, 0.25], ["Se", "8f", 0.0178, 0.3704, 0.1116], ["Se", "8f", 0.1903, 0.0476, 0.0363]], "relaxed_in": "r²SCAN+rVV10", "starting_structure": "a calculated one from the Open Quantum Materials Database"}, "values": {"refractive_index_at_long_wavelengths": 2.72, "electronic_permittivity": 7.41, "refractive_index_at_589_nm": 3.97, "refractive_index_at_589_nm_by_polarisation": {"nearly perpendicular to the ab plane": 3.47, "along b": 3.56, "at 8° from a": 4.78}, "birefringence_at_long_wavelengths": 0.197, "birefringence_at_589_nm": 1.311, "abbe_number": null, "onset_of_direct_absorption_at_1_per_μm_eV": 1.95, "onset_above_band_gap_eV": 0.24, "onset_of_direct_absorption_at_10_per_μm_eV": 2.09, "direct_absorption_at_589_nm_per_μm": 11, "efficiency_of_an_ideal_solar_cell_0.5_μm_thick_by_direct_absorption_percent": 20.5}, "ground_state": {"method": "r²SCAN+rVV10", "program": "dft", "energy_above_hull_meV_per_atom": 23, "magnetic_order": "none"}, "notes_on_the_results": {"notes": ["Every transition is moved up by 0.60 eV, which makes the least direct gap 1.90 eV, as in HSE06. The band gap in HSE06 is 1.71 eV, and without phonons nothing is absorbed between the two.", "The transition across r²SCAN+rVV10's least direct gap, at the zone-boundary point k = (1, 0, 0), is forbidden or nearly so: its Kane energy 2|p|²/m is under 0.01 eV. The first transition at that point whose mean Kane energy is 1 eV or more lies 1.83 eV higher.", "Some polarisation reaches 1 per μm at 1.94 eV, and at 2.08 eV all of them do, a spread of 0.14 eV. The first polarisation lies at 7° from a and the last at 33° from c, 82° apart.", "Up to 9 eV, the mean ε₂, smoothed by 0.1 eV, has peaks of 9.0 at 2.3 eV, 8.6 at 4.7 eV and 4.0 at 7.4 eV.", "Light of 589 nm lies above the direct gap, so the index there is the real part of a complex one, which we haven't tested and which can change fast with the wavelength. The mean index doesn't rise from 656 nm to 486, where it is 3.42 and 2.88, so it has no Abbe number.", "Sunlight (AM1.5G) offers 22.2 mA/cm² above the band gap of 1.71 eV, of which a film 500 nm thick on a mirror, with no reflection at its front, absorbs 15.9 by direct transitions. With only the radiative loss of a perfect absorber with that gap, a film's efficiency would be 20.5%."]}, "run_times": {"this_property": ["HSE06 single point with band energies (18 atoms, 36 k-points, bands at 3 k-points): 52 s on 32 vCPUs (Intel Xeon).", "r²SCAN+rVV10 single point with independent-particle optics (18 atoms, 42 k-points, 229 bands, k·p interpolation between the k-points): 70 s on 16 vCPUs (Intel Xeon).", "r²SCAN+rVV10 single point with independent-particle optics (18 atoms, 42 k-points, 1 k-point for the optics, 48 empty bands): 31 s on 16 vCPUs (Intel Xeon).", "Together these used 55 vCPU-minutes."]}}